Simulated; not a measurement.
{"series": "Capture at the levels of C_Si–Na_i in α-quartz SiO₂", "what_changes": "the charge", "about": "These values are gathered from the members' own records, and the series may have further members that aren't given here. A pair of members is compared in the methods that have both. The methods disagree on it if two put it in opposite orders, each by more than any stated margin, and it's otherwise too close to tell if one is within that margin. Signs are counted likewise. A percentage is null where the mean size is within the margin. Agreement between methods doesn't show that they're right.", "quantities": [{"quantity": "the level above the valence band, in eV", "methods_and_checks": ["DFT, in supercells of 120 to 224 sites, with the screened hybrid HSE06, r²SCAN with 1/ε∞ of exact exchange (DD-r²SCAN), the middle-range hybrid HISS and plain r²SCAN. Each has its own band edges and its own curves, along the line between the two charges' minima. A small v is a vacancy. HSE06's levels passed their lab check, missing 55 measured ones, mostly in Si, Ge and GaN, by 0.13 eV on average (10% of the gap), while HISS's and r²SCAN's failed it. HSE06's differences within a host missed by 0.14 eV, nearly their own mean size, its only three in oxides were about 0.4 eV too shallow, and no gate oxide or silicon nitride was checked."], "members": [{"member": "(+1/0)", "note": "Its own record has further notes. In C_Si–Na_i(0), C has left its site.", "HSE06": 5.77, "DD-r²SCAN": 7.35, "HISS": 6.5, "r²SCAN": 4.7}, {"member": "(0/-1)", "note": "Its own record has further notes. In C_Si–Na_i(0), C has left its site. In C_Si–Na_i(-1), C has left its site.", "HSE06": 6.16, "DD-r²SCAN": 8.08, "HISS": 7.01, "r²SCAN": 5.22}], "agreement": {"margin": 0.03, "all methods": {"on_each_member's_sign": {"agree": 2, "disagree": 0}, "on_each_pair's_order": {"disagree": 0}}, "DD-r²SCAN against HSE06": {"on_each_member's_sign": {"agree": 2, "disagree": 0}, "on_each_pair's_order": {"disagree": 0}, "mean_difference": 1.75, "mean_absolute_difference_as_percent_of_the_mean_size": 29.3, "mean_absolute_difference_in_changes_between_members_as_percent_of_their_mean_size": 87.2}, "HISS against HSE06": {"on_each_member's_sign": {"agree": 2, "disagree": 0}, "on_each_pair's_order": {"disagree": 0}, "mean_difference": 0.79, "mean_absolute_difference_as_percent_of_the_mean_size": 13.2, "mean_absolute_difference_in_changes_between_members_as_percent_of_their_mean_size": 30.8}, "r²SCAN against HSE06": {"on_each_member's_sign": {"agree": 2, "disagree": 0}, "on_each_pair's_order": {"disagree": 0}, "mean_absolute_difference_as_percent_of_the_mean_size": 16.8, "mean_absolute_difference_in_changes_between_members_as_percent_of_their_mean_size": 33.3}}}, {"quantity": "the mean of the two charges' relaxation energies, in eV", "methods_and_checks": ["DFT, in supercells of 120 to 224 sites, with the screened hybrid HSE06, r²SCAN with 1/ε∞ of exact exchange (DD-r²SCAN), the middle-range hybrid HISS and plain r²SCAN. Each has its own band edges and its own curves, along the line between the two charges' minima. A small v is a vacancy. These missed their lab check: 20 in HSE06, mostly in GaN, were too large by 0.17 eV on average (53% of their mean), as an offset and not a factor, though changes within a host were good to 28%."], "members": [{"member": "(+1/0)", "note": "Its own record has further notes. In C_Si–Na_i(0), C has left its site. HSE06's, DD-r²SCAN's, HISS's and r²SCAN's rest on an extended curve."}, {"member": "(0/-1)", "note": "Its own record has further notes. In C_Si–Na_i(0), C has left its site. In C_Si–Na_i(-1), C has left its site.", "HSE06": 2.1, "DD-r²SCAN": 2.25, "HISS": 2.21, "r²SCAN": 2.04}]}, {"quantity": "the classical barrier to capturing an electron, in eV, where the level is in the gap and the curves give one under 2.5", "methods_and_checks": ["DFT, in supercells of 120 to 224 sites, with the screened hybrid HSE06, r²SCAN with 1/ε∞ of exact exchange (DD-r²SCAN), the middle-range hybrid HISS and plain r²SCAN. Each has its own band edges and its own curves, along the line between the two charges' minima. A small v is a vacancy. These missed their lab check: half of 16 in HSE06 were 0.12 to 2.3 eV where the measured activation energy is under 0.09, so a high one doesn't show that the real capture is slow."], "members": [{"member": "(+1/0)", "note": "Its own record has further notes. In C_Si–Na_i(0), C has left its site. HSE06's is 0.2 to 0.5, by where the extension begins. r²SCAN's rests on an extended curve."}, {"member": "(0/-1)", "note": "Its own record has further notes. In C_Si–Na_i(0), C has left its site. In C_Si–Na_i(-1), C has left its site.", "HSE06": 0.03, "DD-r²SCAN": 0.01, "HISS": 0.01, "r²SCAN": 0.06}]}, {"quantity": "the classical barrier to capturing a hole, in eV, where the level is in the gap and the curves give one under 2.5", "methods_and_checks": ["DFT, in supercells of 120 to 224 sites, with the screened hybrid HSE06, r²SCAN with 1/ε∞ of exact exchange (DD-r²SCAN), the middle-range hybrid HISS and plain r²SCAN. Each has its own band edges and its own curves, along the line between the two charges' minima. A small v is a vacancy. These missed their lab check: half of 16 in HSE06 were 0.12 to 2.3 eV where the measured activation energy is under 0.09, so a high one doesn't show that the real capture is slow."], "members": [{"member": "(+1/0)", "note": "Its own record has further notes. In C_Si–Na_i(0), C has left its site."}, {"member": "(0/-1)", "note": "Its own record has further notes. In C_Si–Na_i(0), C has left its site. In C_Si–Na_i(-1), C has left its site. HSE06's is over 2.5. r²SCAN's rests on an extended curve."}]}]}